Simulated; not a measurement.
{"formula": "SrRuO3", "space_group": "Pnma", "property": "effective masses", "method": {"name": "HSE06 without spin–orbit coupling or phonons, as the bare bands' conductivity masses, averaged over each edge's carriers at 300 K", "program": "dft"}, "notes": ["Coordinates of k are in the reciprocal axes of the conventional cell.", "The remaining notes are on the crystal's structure and ground state.", "Without a U, r²SCAN can turn an insulating oxide or halide with moments into a metal.", "r²SCAN can give a metal moments that are too large, or that the real one lacks, and can choose the wrong order."], "caution": "Some of these results are doubtful; see the notes after them.", "structure": {"cell": {"a": 5.543, "b": 7.848, "c": 5.579}, "sites": [["Sr", "4c", 0.0227, 0.25, 0.4968], ["Ru", "4a", 0, 0, 0], ["O", "4c", 0.4957, 0.25, 0.556], ["O", "8d", 0.2206, 0.5291, 0.7208]], "relaxed_in": "r²SCAN", "starting_structure": "a calculated one from the Materials Project"}, "values": {"electron_mass_mₑ": null, "hole_mass_mₑ": 3.3, "hole_mass_in_the_lightest_direction_mₑ": 2.1, "hole_mass_in_the_heaviest_direction_mₑ": 15, "hole_density_of_states_mass_mₑ": 5.5, "effective_density_of_valence_states_at_300_K_per_cm3": 3.3e+20}, "ground_state": {"method": "r²SCAN", "program": "dft", "energy_above_hull_meV_per_atom": 0, "magnetic_order": "ferromagnetic"}, "notes_on_the_results": {"notes": ["Electrons at 300 K, from the DFT code's levels in HSE06, without spin–orbit coupling, which isn't set up here for magnets. The sums are on a k-mesh of 2,016 points, which is filled where there are carriers. HSE06's levels were found at 2,429 distinct points, and give a gap of 0.69 eV. Of the electrons, 68% lie in two valleys near k = (0, 0.48, 0.06), 16% in two valleys near k = (0.17, 0.02, 0.31), 0.02 eV further from the gap and 16% in two valleys near k = (0.17, 0.02, 0.32), 0.02 eV further from the gap.", "Over all their valleys, the conductivity mass is 0.46 mₑ along b, 1.35 along c and 1.38 along a, with a harmonic mean of 0.82. The density-of-states mass is 2.27 mₑ, and so the complexity factor is 4.6, which is that mass over the conductivity mass's harmonic mean in all three directions, both unrounded, to the power 3/2. Somewhere among the calculated states within 0.1 eV of the edge and the valleys within 0.2 eV, the band meets the next of its spin.", "HSE06 can misplace one valley against another by 0.1 eV. The assured values, the least that are left with any one moved that far, though none beyond 0.2 eV is moved towards the edge, are 1.28 mₑ for the density-of-states mass and 2.1 for the complexity factor. With such a move either way, of the farther valleys too, or with none, the conductivity mass is estimated at 0.35 to 0.68 mₑ in whichever direction is then lightest, and 1.09 to 2.79 in the heaviest.", "The electrons' edge is of the minority spin. The density-of-states mass is that of one band with both spins which would hold as many carriers. The masses are averaged over any magnetic domains, with the moments held in their order, which a real crystal may have lost at 300 K.", "The electrons' figures aren't settled, and so give no value, since the sums were checked on no finer k-mesh, which would pass the 2,500 k-points at which we stop.", "Holes at 300 K, from the DFT code's levels in HSE06, without spin–orbit coupling, which isn't set up here for magnets. The sums are on a k-mesh of 1,536 points, which is filled where there are carriers. HSE06's levels were found at 882 distinct points, and give a gap of 0.70 eV. The holes lie in two valleys near k = (0.45, 0.14, 0.48).", "Over all their valleys, the conductivity mass is 2.10 mₑ along c, 2.72 along a and 15.3 along b, with a harmonic mean of 3.30. The density-of-states mass is 5.54 mₑ, and so the complexity factor is 2.2, which is that mass over the conductivity mass's harmonic mean in all three directions, both unrounded, to the power 3/2. Somewhere among the calculated states within 0.1 eV of the edge, the band meets the next of its spin.", "The holes' edge is of the minority spin. The density-of-states mass is that of one band with both spins which would hold as many carriers. The masses are averaged over any magnetic domains, with the moments held in their order, which a real crystal may have lost at 300 K.", "HSE06 can hold up moments and open a false gap in a compound of a 4d or 5d metal that is really a metal, as many ruthenates and molybdates are.", "Real carriers in bands so narrow often hop as small polarons, which are left out.", "The remaining notes are on the crystal's structure and ground state.", "The ground state leaves out spin–orbit coupling, which is strong on Ru, and can change or remove the moments, and with them the order and any gap."], "on_the_method": {"known_error": "We have no test on magnets or on bands so narrow or on so narrow a gap, and in our tests on 15 crystals without moments and with gaps over 1 eV, HSE06's electron masses were typically 10% from the measured ones, while holes' are less sure."}}, "run_times": {"this_property": ["HSE06 single point with band energies, 429 runs (20 atoms, 64 k-points, spin-polarised): from 4.9 min (bands at 1 k-point) to 30 min (bands at 8 k-points) on 16 vCPUs, summing to 76 h.", "PBEsol+U single point, 5 runs (20 atoms, 18 k-points, spin-polarised): 10 to 49 s each on 4 vCPUs, summing to 93 s.", "PBEsol+U search for the lowest filling of the orbitals (20 atoms, 18 k-points, spin-polarised, light settings): 5.5 min on 4 vCPUs (AMD EPYC).", "Together these used 1218 vCPU-hours."]}}